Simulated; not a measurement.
{"formula": "MoCoP", "space_group": "Pnma", "property": "surface energy and work function", "of": {"face": "(2 1 0)", "termination": "P, with Mo at 0.22 Å beneath it as cut"}, "method": {"name": "r²SCAN on a slab", "program": "dft", "known_error": "In our r²SCAN tests on four faces of Fe and Ni, work functions were 0.25 to 1.0 eV too low, and Fe's mean surface energy matched measurement; other magnets' are untested."}, "notes": ["The slab was started in the crystal's magnetic order, and no other was tried at the face.", "The surface stress is rough: in our test on one face of a metal, it went from 0.8 to 1.9 N/m with the mesh and the thickness.", "The moments are sizes, for each element's outermost atoms, however deep those lie. Each is within a sphere whose radius is about 0.4 of its atom's shortest bond, so a change in that bond at the face changes the value by that alone.", "The slab is bare and stoichiometric. A learned potential (PET-OMat) chose its cut and starting positions, from which r²SCAN relaxed it. A reconstruction may have been missed, and no other thickness was tried."], "caution": "The crystal's structure or ground state is in some doubt; see the notes after the results.", "structure": {"cell": {"a": 5.791, "b": 3.71, "c": 6.676}, "sites": [["Mo", "4c", 0.0315, 0.25, 0.1694], ["Co", "4c", 0.1396, 0.25, 0.5668], ["P", "4c", 0.2674, 0.25, 0.8808]], "relaxed_in": "r²SCAN", "starting_structure": "a calculated one from the Materials Project", "slab": {"atoms": 60, "thickness_A": 11.4, "surface_cell": {"a": 6.68, "b": 9.41, "gamma": 90.0}}}, "values": {"surface_energy_J_per_m2": 2.04, "work_function_eV": 4.61, "tensile_surface_stress_averaged_over_directions_N_per_m": 2.8, "outer_atoms_move_out_from_slab_middle_A": {"P": 0.01}, "moment_within_spheres_of_topmost_atoms_μB": {"Co": 0.89}, "their_moment_within_spheres_in_the_crystal_μB": {"Co": 0.38}}, "ground_state": {"method": "r²SCAN", "program": "dft", "energy_above_hull_meV_per_atom": 0, "magnetic_order": "ferromagnetic", "kind_of_order_is_decided_in_this_method": false}, "notes_on_the_results": {"notes": ["The cut breaks 19.1 Mo–Co (2.74 to 2.76 Å), 12.7 Co–P (2.18 to 2.30 Å), 12.7 Mo–P (2.56 to 2.61 Å), 9.5 Mo–Mo (2.95 to 3.09 Å) and 3.2 Co–Co (2.62 Å) bonds per nm², for the two new faces together.", "The remaining notes are on the crystal's structure and ground state.", "The magnetic order is undecided, since the lowest states are too close to rank with confidence. DFT often gives a metal weak moments that the real one lacks, so this one's may not be real."]}, "run_times": {"this_property": ["The learned potential PET-OMat, first guess at the structure, which DFT may not use (12 atoms): 11 s on 4 vCPUs (Intel Xeon).", "The learned potential PET-OMat, screening and relaxations of candidate slabs, 3 runs (at most 96 atoms): from 46 s (1 face) to 2.3 min (13 faces) on 16 vCPUs, summing to 4.1 min.", "r²SCAN relaxation in a fixed cell, 3 runs (spin-polarised, cell with vacuum): from 1.7 min (24 atoms, 60 k-points, 7 steps) to 5.4 min (60 atoms, 24 k-points, 6 steps) on 16 vCPUs (AMD EPYC), summing to 9.3 min.", "r²SCAN single point, 6 runs (spin-polarised): from 30 s (12 atoms, 1,620 k-points) to 3.6 min (60 atoms, 54 k-points, cell with vacuum) on 16 vCPUs (AMD EPYC), summing to 8.9 min.", "Together these used 6.0 vCPU-hours.", "These runs were for 3 cuts of its faces together."]}}